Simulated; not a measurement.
{"property": "core-level binding energies and their shifts (XPS)", "surface": "AlN(10-10), with one NH₂ on each top Al and one H on each top N", "species": "H2S (hydrogen sulfide), after a reaction on the surface. It is split into SH (with no bond to the surface) and H (bonded to the surface's N). Within the adsorbate 1 S–H bond opened.", "structure_from": "r²SCAN+rVV10 in our DFT code relaxed it, after a search with a learned potential. That search was for the whole adsorbate and met this product on the way, so other products may lie lower, and the barrier to it wasn't calculated. In that functional it lies at -0.65 eV from the clean slab and the free adsorbate.", "series": ["Core levels of the products of the adsorption of the hydrides of Si, P, S and Cl on AlN(10-10), with one NH₂ on each top Al and one H on each top N, changing the element", "Core levels of the products of the adsorption of H2S on AlN(10-10), changing how the surface is ended"], "slab": "The slab was cut from the bulk crystal, with 4 bilayers and the same ending on its back. That and the lowest 2 bilayers are held. The best arrangements from annealing with the learned potential PET-MAD-S were at most 0.01 eV lower in DFT. Here its cell has 48 Al, 60 N, 38 H and S in all, on 0.93 nm², which makes 1.08 of the added species per nm².", "definition": "A binding energy is the energy that takes one electron out of that atom's core shell, with the other electrons relaxed and the nuclei held, as in the main line of an X-ray photoelectron spectrum (XPS). It counts from the clean face's vacuum level, with the substrate's own lines held where they are on the clean face, as spectra are aligned in practice. A measured spectrum counts from the sample's Fermi level, and so lies several eV lower, so it's the distances between the lines here, the substrate's included, that compare with one. A shift is this line less the other, so that a positive one is a higher binding energy. Its initial-state part is the change in the depth of the shell's Kohn–Sham level without a hole, and its final-state part is the rest, which is negative where the hole is better screened. Satellites, multiplets and vibrations are left out.", "method": "Plane-wave PAW DFT in VASP 6.6.1, in r²SCAN, HSE06 and PBEsol, all on that one structure, with a cutoff of 450 eV, real-space projectors, Gaussian smearing of 0.05 eV, the Γ point, and the Coulomb kernel cut off across the vacuum. The PAW files are Al_GW, N_GW, H and S_GW. Each energy is the difference of two self-consistent total energies, with and without the hole (ΔSCF). The hole is spherical and has no spin, and the rest of the core is frozen. The runs have no spin. The electron leaves the slab. Our own classical correction turns the thin slab, with a hole in every cell, into a thick solid with one hole. It treats the hole as a charge in a layered dielectric (after Komsa and Pasquarello, Phys. Rev. Lett. 110, 095505, 2013), whose permittivity is the slab's own answer to a field in r²SCAN. With a hole the bands' fillings are held, with few or no empty bands, so VASP's warnings of too few bands and of their order are expected. The energy is minimised until a step gains under 3 meV, or for at most 16 steps (twice, if those still gain over 30), in PBEsol from the ground state's orbitals, and then in each other functional from the last one's. That aims at the state which grows out of the ground state, though where the hole pulls an empty level down, electrons can drift into it. Charges are Bader's, from critic2, and count the hole's own. They're only a rough guide to a shift, since a hole makes its atom's basin swell, and the border between two atoms of one element moves easily. So a species' gain of Bader electrons overstates what the hole draws from the slab, most of all where its atom is bonded to the surface. A bond here is a distance within about 0.4 Å of the sum of two covalent radii.", "scale": "The calculation gives only differences, so each functional is made to match one measured line of each element, which no shift depends on: S 2p3/2 at 170.2 eV in H2S gas (as given by Jolly, 1980); N 1s at 405.52 eV in NH3 gas (as given by Jana and Herbert, 2023); Al 2p3/2 at 72.7 eV from the Fermi level in aluminium (as given by Preobrajenski et al., 2021), with HSE06 made to match r²SCAN on AlCl3 gas instead. ", "known_errors": "Our lab check was on OH, water and small molecules on oxides, half of them on TiO₂. r²SCAN missed 14 measured shifts between two lines of one element in one sample by 0.30 eV on average, or 11% of their mean size (HSE06 by 0.31 eV and PBEsol by 0.29 eV), and by 1.1 at most, and had the right sign in 14 of the 14 of 0.2 eV or more. It missed 4 distances between lines of unlike elements by 0.34 eV on average, or 0.16% (HSE06 by 0.26 eV and PBEsol by 0.53 eV), and by 0.5 at most. That met our own marks. It had no case like this one, with such a species on this sort of substrate, so these values' errors may be larger. The scale of Al is set in a metallic crystal, and carries over to other materials less well. On such scales r²SCAN's binding energies of gases were off from measurements by -0.1 to +0.1 eV for Sn, -1.2 to -0.3 eV for Ti, -1.1 to -0.3 eV for Cr, +0.3 to +0.4 eV for Fe and +0.2 to +0.9 eV for Co (at most 0.3%), and no other element was tested. A distance between such a line and another element's has that error too, and shifts between like compounds should be surer. On the molecules by which we chose the PAW files, r²SCAN's shifts differed on average from those of all-electron PySCF, whose whole core relaxes, by 0.29 eV for S (6%; 6 molecules; 0.05 eV in the final-state part alone), 0.04 eV for N (1%; 8 molecules; 0.02 eV in the final-state part alone) and 0.15 eV for Al (6%; 6 molecules; 0.09 eV in the final-state part alone). In tests on a few insulators and semiconductors, a line moved by 0.03 eV on average and 0.16 at most with the holes twice as far apart, at the same coverage (21 holes, in PBEsol); by 0.03 eV on average and 0.10 at most with a thicker slab (9 holes, in PBEsol); by 0.01 eV on average and 0.08 at most with a finer k-mesh (15 holes, in PBEsol); by 0.03 eV on average and 0.13 at most with a cutoff of 600 eV and exact projectors (9 holes, in r²SCAN). Between our thin slabs of one compound, the distance of the substrate's own lines from each other varies by up to about 0.4 eV (0.7 in SrTiO₃). No shift of a surface species from a free molecule was checked against measurements, and such a one also has the error of the face's vacuum level. The lines are for this coverage, and include the field of the species in the other cells. In three PBEsol tests outside metals, a quarter of the coverage moved a line by 0.14 to 0.37 eV, or 14 to 27% of the species' change to the vacuum level. A line also depends on its structure: bonds 0.02 Å shorter moved one molecule's Hf 4f by 0.22 eV.", "substrate": {"about": "Its own lines are of a hole on one atom near the clean slab's middle, which is only 6 Å under its outermost atoms, moved by their initial-state shifts to the mean of that element's atoms there.", "binding_energy_eV": {"Al 2p3/2": {"r²SCAN": 77.44, "HSE06": 77.36, "PBEsol": 77.21}, "N 1s": {"r²SCAN": 400.87, "HSE06": 400.94, "PBEsol": 400.94}}, "electronic_permittivity_in_the_slab's_middle_in_r²SCAN": 4.1, "change_of_the_vacuum_level_from_the_clean_face's_in_r²SCAN_eV": 0.9}, "lines": [{"line": "S 2p3/2", "atom": "S1", "which_is": "S in SH (which has no bond to the surface), bonded to H", "atoms_like_it_with_itself": 1, "bond_lengths_ang": {"H": [1.34]}, "hydrogen_bonds": ["accepted from N, 2.44 Å from the H", "accepted from N, 2.69 Å from the H", "accepted from N, 2.14 Å from the H", "accepted from N, 2.49 Å from the H", "accepted from N, 2.37 Å from the H"], "height_over_the_clean_face's_outermost_heavy_atom_ang": 1.3, "binding_energy_eV": {"r²SCAN": 164.78, "HSE06": 164.74, "PBEsol": 164.91}, "shifts": [{"from": "free H2S's S bonded to 2 H", "eV": {"r²SCAN": -5.42, "HSE06": -5.46, "PBEsol": -5.29}, "initial-state_part_in_r²SCAN_eV": -3.1, "final-state_part_in_r²SCAN_eV": -2.32}], "in_r²SCAN": {"bader_charge_without_and_with_the_hole_e": [-0.57, -0.33], "species'_gain_of_bader_electrons_with_the_hole": 0.23, "correction_for_the_hole's_images_already_included_eV": 4.11}}, {"line": "N 1s", "atom": "N2", "which_is": "surface N bonded to 3 H and Al", "atoms_like_it_with_itself": 1, "bond_lengths_ang": {"H": [1.02, 1.04, 1.06], "Al": [1.92]}, "hydrogen_bonds": ["donated to N, 1.93 Å from the H", "donated to S, 2.14 Å from the H"], "height_over_the_clean_face's_outermost_heavy_atom_ang": 0.1, "binding_energy_eV": {"r²SCAN": 403.84, "HSE06": 403.9, "PBEsol": 403.7}, "shifts": [{"from": "the substrate's own line", "eV": {"r²SCAN": 2.98, "HSE06": 2.97, "PBEsol": 2.76}, "initial-state_part_in_r²SCAN_eV": 1.76, "final-state_part_in_r²SCAN_eV": 1.22}], "in_r²SCAN": {"bader_charge_without_and_with_the_hole_e": [-1.53, -1.4], "correction_for_the_hole's_images_already_included_eV": 3.9}}], "agreement_of_the_functionals": {"shifts_whose_sign_they_agree_on": 2, "shifts_whose_sign_they_disagree_on": 0, "their_mean_span": "0.19 eV, or 5% of the shifts' mean size"}, "clean_face's_top_atoms'_binding_energies_in_r²SCAN_eV": ["N bonded to 2 H and Al, 0.0 Å deep: 401.86", "N bonded to H and 3 Al, 1.8 Å deep: 401.85", "N bonded to 4 Al, 2.7 Å deep: 400.91"], "structure": {"about": "In Å, with z along the outward normal. The atoms with lines are numbered, and the rest of the species and the slab's nearest atoms follow.", "cell_ang": [[10.556, 0.0, 0.0], [-4.685, 8.773, 0.0], [0.0, 0.0, 26.0]], "atoms": ["S1 0.00 0.00 0.00", "N2 0.13 2.97 -1.16", "H -0.15 0.71 1.13", "H -0.58 3.43 -0.59", "H 1.06 3.37 -0.92", "H 0.11 1.97 -0.82", "Al -0.21 3.27 -3.03", "H -2.00 1.08 -0.70", "H 1.09 0.70 -2.06", "H -2.69 7.38 -0.54", "H -1.58 -0.65 -2.08", "N 2.70 4.36 -1.19", "H -1.35 5.30 -2.18", "N -1.09 4.92 -3.11", "N 1.44 3.48 -3.90", "N -2.67 1.67 -1.19", "H -5.52 5.80 -0.55", "H 2.42 5.11 -0.56", "H -3.96 5.80 -0.96", "N -1.28 2.01 -3.90", "N 1.26 0.52 -3.07", "N -2.11 7.04 -1.30", "N -4.89 5.53 -1.30", "Al 2.55 4.74 -2.98", "N -1.48 -0.94 -3.06", "H -3.27 2.12 -0.52"]}, "run_times": ["the ground state of a slab in VASP, in PBEsol and then r²SCAN and then HSE06, with its answer to a field (147 atoms): 943 s on 16 vCPUs (AMD EPYC).", "a core hole of a slab in VASP, in PBEsol and then r²SCAN and then HSE06, 2 runs (147 atoms): 404 to 501 s each on 16 vCPUs (AMD EPYC, Intel Xeon)."]}